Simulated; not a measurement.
{"property": "core-level binding energies and their shifts (XPS)", "surface": "bare Cu(111)", "species": "EtSH (ethanethiol), adsorbed whole. Its S is bonded to 1 Cu of the surface.", "structure_from": "r²SCAN+rVV10 in our DFT code relaxed it, after a search with a learned potential. It's the lowest structure found in which the adsorbate stays whole, and its reactions, which may lead lower, weren't searched for. In that functional it lies at -0.93 eV from the clean slab and the free adsorbate.", "series": ["Core levels after adsorption of H2S and the thiols, RSH, on bare Cu(111), changing the group R", "Core levels after adsorption of ethyl compounds, EtX, on bare Cu(111), changing the head group X", "Core levels after adsorption of EtSH on the close-packed faces of bare metals, changing the metal", "Core levels after adsorption of EtSH on bare Cu, changing the face", "Core levels after adsorption of EtSH on the metals, nitrides and oxides that meet in selective deposition, changing the surface"], "slab": "The slab was cut from the bulk crystal, with 4 atomic layers. The lowest 2 are held at the bulk's places. Here its cell has 64 Cu, 2 C, S and 6 H in all, on 0.88 nm², which makes 1.14 of the added species per nm².", "definition": "A binding energy is the energy that takes one electron out of that atom's core shell, with the other electrons relaxed and the nuclei held, as in the main line of an X-ray photoelectron spectrum (XPS). It counts from the Fermi level. For a shift from a gas, the clean face's work function is added. A shift is this line less the other, so that a positive one is a higher binding energy. Its initial-state part is the change in the depth of the shell's Kohn–Sham level without a hole, and its final-state part is the rest, which is negative where the hole is better screened. Satellites, multiplets and vibrations are left out.", "method": "Plane-wave PAW DFT in VASP 6.6.1, in r²SCAN, RPBE and PBEsol, all on that one structure, with a cutoff of 450 eV, real-space projectors, Gaussian smearing of 0.15 eV, a shifted 4×4 mesh, and the Coulomb kernel cut off across the vacuum. The PAW files are Cu, C, S_GW and H. Each energy is the difference of two self-consistent total energies, with and without the hole (ΔSCF). The hole is spherical and has no spin, and the rest of the core is frozen. The runs have no spin. The electron goes to the Fermi level. Our own classical correction, for a charge and its mirror image with the calculated dipole, takes out the repulsion of the hole's periodic images. Charges are Bader's, from critic2, and count the hole's own. They're only a rough guide to a shift, since a hole makes its atom's basin swell, and the border between two atoms of one element moves easily. So a species' gain of Bader electrons overstates what the hole draws from the slab, most of all where its atom is bonded to the surface. A bond here is a distance within about 0.4 Å of the sum of two covalent radii.", "scale": "The calculation gives only differences, so each functional is made to match one measured line of each element, which no shift depends on: S 2p3/2 at 170.2 eV in H2S gas (as given by Jolly, 1980); C 1s at 290.84 eV in CH4 gas (as given by Wang and Chong, 2025); Cu 2p3/2 at 932.7 eV from the Fermi level in copper (as given by the X-Ray Data Booklet).", "known_errors": "Our lab check was on faces of metals, clean and with atoms or small molecules. r²SCAN missed 19 measured shifts of the substrate's own top atoms by 0.07 eV on average, or 20% of their mean size (RPBE by 0.06 eV and PBEsol by 0.06 eV), and by 0.1 at most, and had the right sign in 15 of the 15 of 0.2 eV or more. It missed 34 binding energies by 0.20 eV on average, or 0.05% (RPBE by 0.26 eV and PBEsol by 0.27 eV), and by 0.7 at most. In a change of those from one species or surface to another it missed by 0.29 eV, or 23% of the changes' mean size. That met our own marks. It had no case like this one, with such a species on this sort of substrate, so these values' errors may be larger. On the molecules by which we chose the PAW files, r²SCAN's shifts differed on average from those of all-electron PySCF, whose whole core relaxes, by 0.29 eV for S (6%; 6 molecules; 0.05 eV in the final-state part alone), 0.05 eV for C (1%; 10 molecules; 0.03 eV in the final-state part alone) and 0.09 eV for Cu (16%; 3 molecules; 0.10 eV in the final-state part alone). In tests on Al, Cu or Ru, a line moved by 0.02 eV on average and 0.07 at most with the holes twice as far apart, at the same coverage (6 holes, in PBEsol); by 0.01 eV on average and 0.02 at most with a finer k-mesh (6 holes, in PBEsol); by 0.04 eV on average and 0.14 at most with a cutoff of 600 eV and exact projectors (6 holes, in r²SCAN). At the top of a tall species the holes' distance moved one by 0.11 eV. No thicker slab of a metal was tested. No shift of a surface species from a free molecule was checked against measurements, and such a one also has the error of the face's vacuum level. The lines are for this coverage, and include the field of the species in the other cells. In three PBEsol tests outside metals, a quarter of the coverage moved a line by 0.14 to 0.37 eV, or 14 to 27% of the species' change to the vacuum level. A line also depends on its structure: bonds 0.02 Å shorter moved one molecule's Hf 4f by 0.22 eV.", "substrate": {"about": "Its own lines are of a hole in a supercell of 64 atoms of the bulk crystal, at the slab's calculated lattice. The scales' crystals have lattices of their own, so even a pure metal's line can differ a little from the one that sets its scale.", "binding_energy_eV": {"Cu 2p3/2": {"r²SCAN": 932.8, "RPBE": 932.81, "PBEsol": 932.81}}, "clean_face's_work_function_eV": {"r²SCAN": 4.85, "RPBE": 4.61, "PBEsol": 4.92}, "work_function_with_the_species_in_r²SCAN_eV": 3.8}, "lines": [{"line": "S 2p3/2", "atom": "S1", "which_is": "S in EtSH, bonded to H and C, and to Cu of the surface", "atoms_like_it_with_itself": 1, "bond_lengths_ang": {"H": [1.35], "C": [1.84], "surface Cu": [2.32]}, "height_over_the_clean_face's_outermost_heavy_atom_ang": 2.4, "binding_energy_eV": {"r²SCAN": 163.61, "RPBE": 163.6, "PBEsol": 163.54}, "shifts": [{"from": "free EtSH's S bonded to H and C", "eV": {"r²SCAN": -0.71, "RPBE": -0.95, "PBEsol": -0.75}, "initial-state_part_in_r²SCAN_eV": 2.22, "final-state_part_in_r²SCAN_eV": -2.93}], "in_r²SCAN": {"bader_charge_without_and_with_the_hole_e": [-0.01, -0.13], "species'_gain_of_bader_electrons_with_the_hole": 0.61, "correction_for_the_hole's_images_already_included_eV": -0.03}}, {"line": "C 1s", "atom": "C2", "which_is": "C in EtSH, bonded to 2 H, C and S", "atoms_like_it_with_itself": 1, "bond_lengths_ang": {"H": [1.09, 1.09], "C": [1.51], "S": [1.84]}, "height_over_the_clean_face's_outermost_heavy_atom_ang": 3.2, "binding_energy_eV": {"r²SCAN": 285.44, "RPBE": 285.41, "PBEsol": 285.37}, "shifts": [{"from": "free EtSH's C bonded to 2 H, C and S", "eV": {"r²SCAN": -1.24, "RPBE": -1.45, "PBEsol": -1.29}, "initial-state_part_in_r²SCAN_eV": 1.29, "final-state_part_in_r²SCAN_eV": -2.53}], "in_r²SCAN": {"bader_charge_without_and_with_the_hole_e": [-0.09, -1.08], "species'_gain_of_bader_electrons_with_the_hole": 0.59, "correction_for_the_hole's_images_already_included_eV": -0.07}}, {"line": "C 1s", "atom": "C3", "which_is": "C in EtSH, bonded to 3 H and C", "atoms_like_it_with_itself": 1, "bond_lengths_ang": {"H": [1.09, 1.09, 1.1], "C": [1.51]}, "height_over_the_clean_face's_outermost_heavy_atom_ang": 3.4, "doubt": "With a hole in every cell the work function is under 2 eV, so the species probably draws too many electrons. In one such test, putting the holes twice as far apart cut those by 30%, and the line by 0.11 eV.", "binding_energy_eV": {"r²SCAN": 285.13, "RPBE": 285.15, "PBEsol": 285.02}, "shifts": [{"from": "free EtSH's C bonded to 3 H and C", "eV": {"r²SCAN": -0.92, "RPBE": -1.09, "PBEsol": -0.97}, "initial-state_part_in_r²SCAN_eV": 1.13, "final-state_part_in_r²SCAN_eV": -2.05}], "in_r²SCAN": {"bader_charge_without_and_with_the_hole_e": [-0.01, -1.13], "species'_gain_of_bader_electrons_with_the_hole": 0.4, "correction_for_the_hole's_images_already_included_eV": -0.14}}, {"line": "Cu 2p3/2", "atom": "Cu4", "which_is": "surface Cu bonded to 9 Cu, and to S of the species", "atoms_like_it_with_itself": 1, "bond_lengths_ang": {"Cu": "2.54 to 2.58", "species S": [2.32]}, "height_over_the_clean_face's_outermost_heavy_atom_ang": 0.1, "binding_energy_eV": {"r²SCAN": 932.79, "RPBE": 932.8, "PBEsol": 932.8}, "shifts": [{"from": "the substrate's own line", "eV": {"r²SCAN": -0.01, "RPBE": -0.01, "PBEsol": -0.01}, "initial-state_part_in_r²SCAN_eV": 0.06, "final-state_part_in_r²SCAN_eV": -0.07}], "in_r²SCAN": {"bader_charge_without_and_with_the_hole_e": [0.09, 0.59], "correction_for_the_hole's_images_already_included_eV": 0.0}}], "agreement_of_the_functionals": {"shifts_whose_sign_they_agree_on": 3, "shifts_whose_sign_they_disagree_on": 0, "other_shifts_within_0.1_eV_of_zero_in_one_or_more": 1, "their_mean_span": "0.15 eV, or 21% of the shifts' mean size"}, "clean_face's_top_atoms'_binding_energies_in_r²SCAN_eV": ["Cu bonded to 9 Cu, 0.0 Å deep: 932.48", "Cu bonded to 12 Cu, 2.0 Å deep: 932.77"], "structure": {"about": "In Å, with z along the outward normal. The atoms with lines are numbered, and the rest of the species and the slab's nearest atoms follow.", "cell_ang": [[10.07, 0.0, 0.0], [-5.035, 8.721, 0.0], [0.0, 0.0, 21.0]], "atoms": ["S1 0.00 0.00 0.00", "C2 1.11 1.23 0.81", "C3 2.49 0.62 0.99", "Cu4 0.22 0.07 -2.31", "H 3.15 1.35 1.44", "H 2.45 -0.27 1.62", "H 2.93 0.34 0.02", "H 0.65 1.47 1.76", "H 1.14 2.12 0.17", "H -1.14 0.70 0.14", "Cu 2.76 0.07 -2.46", "Cu 1.50 -2.13 -2.46", "Cu -1.05 2.27 -2.47", "Cu 1.49 2.27 -2.47", "Cu -1.06 -2.13 -2.46", "Cu -2.32 0.06 -2.47", "Cu 0.23 -1.37 -4.45", "Cu -1.02 0.78 -4.46", "Cu 1.47 0.78 -4.45", "Cu 4.00 2.25 -2.45", "Cu -4.81 0.07 -2.45"]}, "run_times": ["the ground state of a slab in VASP, in PBEsol and then RPBE and then r²SCAN (73 atoms): 1,461 s on 16 vCPUs (Intel Xeon).", "a core hole of a slab in VASP, in PBEsol and then RPBE and then r²SCAN, 4 runs (73 atoms): 1,165 to 2,508 s each on 16 vCPUs (AMD EPYC, Intel Xeon)."]}